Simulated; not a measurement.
{"material": "LaGe on c-BN(001)", "family": "contacts to nitride semiconductors", "design": {"semiconductor": "c-BN", "face": "(001)", "contact": "LaGe"}, "name": "LaGe on c-BN(001)", "semiconductor": "c-BN", "semiconductor_face": "(001)", "contact": "LaGe", "contact_structure": "relaxed from COD 7222537", "contact_space_group": "Cmcm", "spin": "none, so any magnetic order is left out", "terminating_element": null, "segregated_element": null, "method": "Periodic cells of alternating semiconductor and contact, each with two interfaces and its own orientation of the contact, which takes the strain. The learned potential PET-MAD chose each cell's endings and arrangement. Our DFT code then relaxed all but the semiconductor's middle in r²SCAN (PAW, 480 eV). A barrier joins r²SCAN's Fermi level to the bulk's HSE06 band edges through the electrostatic potential in that middle, with spin–orbit coupling in the valence edge. It and the interface energy are means of the cell's two interfaces. The interface energy is against the bulk semiconductor and the strained contact, whose strain energy is the learned potential's, at the chemical potentials given, which are in the middle of any range that is left free, and against the pure element for any added atoms. That with no reservoir has each cell at the potentials that favour it least, of those that the two crystals allow. A relaxation has settled once its forces are under 0.12 eV/Å and the next step promises under 0.03 eV, or once they are under 0.35 eV/Å and two steps have gained under 0.03 eV.", "check_against_measurements": {"summary": "This method failed its comparison with measurements on such contacts. Against published electron barriers of 13 contacts on GaN and AlN, it was 1.16 eV off (root mean square), though studies of n-type and p-type layers differ by more than that among themselves. Within one study, the difference between two contacts was 1.00 eV off, which is worse than the 0.42 eV of predicting none. AlGaN₂, BN, most compounds and interface energies are unchecked. That comparison came before the search was made to favour stoichiometric faces, and a rerun of most of its cases was still worse than predicting none. The calculated gaps of GaN and AlN are 3.15 and 5.61 eV, against a measured 3.43 (Liu et al., MRS Proceedings) and 6.02 (Physical Review B 82, 075208, 2010). So these values are this method's, and aren't known to be a real contact's.", "properties": {}}, "notes": ["with one cell, the barrier is that of the arrangement found, and another search could give a different one", "every interface is clean and at 0 K; the search lets the outer 3 to 4 Å of each crystal mix, which for a reactive metal can take up most or all of the contact, as that may be only 11 Å thick", "the search is short and can miss the lowest arrangement, and the barriers have no image lowering or band bending", "the k-mesh is shifted to leave out the zone's centre, so states at a band's very edge aren't sampled; a negative barrier means that the Fermi level lies in the band, and its size is rough", "VASP supplied the band edges' small steps from the k-mesh to the true extrema, and the spin–orbit shift", "in choosing the cells, any more or less N than a stoichiometric face has was priced at whichever end of the semiconductor's range of chemical potentials favours it least"], "electron_barrier_eV": 2.81, "hole_barrier_eV": 2.97, "hse06_band_gap_eV": 5.78, "interface_energy_J_per_m2": 2.68, "interface_energy_with_no_reservoir_J_per_m2": 3.87, "values_are": "means over the cells", "cells_without_a_result": 0, "barrier_standard_error_eV": 0.41, "barrier_standard_error_is": "from the difference between a cell's two interfaces", "chemical_potentials_against_the_elements_eV": {"B": -1.32, "N": -1.32, "La": -0.95, "Ge": -0.95}, "cells": [{"contact_face": "(110)", "contact_strains_percent": [6.7, -1.1], "area_angstrom2": 52.2, "formula": "B71Ge12La16N74", "electron_barrier_eV": 2.81, "hole_barrier_eV": 2.97, "interface_energy_J_per_m2": 2.68, "rough_electron_barriers_at_the_semiconductors_upper_and_lower_faces_from_the_field_in_its_middle_eV": [3.22, 2.4], "k_mesh": [4, 4, 1], "largest_force_eV_per_angstrom": 0.301, "relaxation_settled": true, "thickest_mixed_layer_angstrom": 0.2, "contact_atoms": 28, "contact_atoms_over_3.6_angstrom_from_the_semiconductors": 19, "structure_from_the_learned_potential": {"lattice_angstrom": [[5.11, 5.11, 0.0], [-5.11, 5.11, 0.0], [1.858, 0.419, 32.112]], "species": ["Ge", "Ge", "La", "La", "La", "La", "N", "N", "N", "N", "N", "B", "B", "B", "B", "B", "B", "B", "B", "N", "N", "N", "N", "N", "N", "N", "N", "B", "B", "B", "B", "B", "B", "B", "B", "N", "N", "N", "N", "N", "N", "N", "N", "B", "B", "B", "B", "B", "B", "B", "B", "N", "N", "N", "N", "N", "N", "N", "N", "B", "B", "B", "B", "B", "B", "B", "B", "N", "N", "N", "N", "N", "N", "N", "N", "B", "B", "B", "B", "B", "B", "B", "B", "N", "N", "N", "N", "N", "N", "N", "N", "B", "B", "B", "B", "B", "B", "B", "B", "N", "N", "N", "N", "N", "N", "N", "N", "B", "B", "B", "B", "B", "B", "B", "B", "N", "N", "N", "N", "N", "N", "N", "N", "B", "B", "B", "B", "B", "B", "B", "B", "N", "N", "N", "N", "N", "N", "N", "N", "B", "B", "B", "B", "B", "B", "B", "N", "N", "N", "N", "La", "N", "La", "La", "La", "Ge", "Ge", "Ge", "Ge", "La", "La", "La", "La", "Ge", "Ge", "Ge", "Ge", "La", "La", "La", "La", "Ge", "Ge"], "cartesian_positions_angstrom": [[-0.549, 4.383, -11.734], [2.731, 7.332, -11.525], [3.102, 4.522, -10.089], [-3.206, 4.726, -9.748], [-0.066, 6.627, -9.626], [0.088, 2.81, -9.275], [-2.54, 7.576, -8.71], [4.828, 5.283, -8.629], [1.267, 5.003, -8.169], [-1.282, 4.965, -8.116], [1.464, 7.848, -8.072], [-2.548, 7.62, -7.324], [0.002, 5.054, -7.279], [5.028, 5.169, -7.263], [-2.407, 2.558, -7.159], [2.247, 5.073, -7.127], [0.424, 7.745, -7.089], [-2.24, 5.068, -7.054], [-0.545, 2.547, -6.918], [2.568, 3.793, -6.399], [-2.561, 6.374, -6.382], [0.004, 8.986, -6.383], [0.022, 6.43, -6.363], [-0.032, 1.268, -6.321], [2.547, 6.332, -6.314], [-0.009, 3.799, -6.27], [-2.532, 3.856, -6.228], [-1.273, 8.945, -5.432], [1.269, 1.279, -5.417], [-1.245, 6.424, -5.409], [1.262, 3.795, -5.399], [1.281, 6.381, -5.385], [-3.81, 3.868, -5.367], [3.793, 6.348, -5.366], [-1.272, 3.85, -5.314], [-1.276, 7.684, -4.536], [1.282, 2.54, -4.522], [1.276, 5.094, -4.523], [1.275, 7.669, -4.514], [-3.837, 5.129, -4.508], [3.826, 5.088, -4.509], [-1.264, 5.143, -4.494], [-1.295, 2.537, -4.486], [5.107, 5.108, -3.592], [-0.007, 2.55, -3.59], [-2.562, 2.555, -3.581], [-2.555, 5.122, -3.589], [2.557, 2.555, -3.603], [2.55, 5.102, -3.594], [0.008, 5.114, -3.59], [0.002, 7.667, -3.602], [0.0, 1.278, -2.71], [0.0, 3.832, -2.71], [-2.555, 3.832, -2.71], [-2.555, 6.387, -2.71], [2.555, 3.832, -2.71], [2.555, 6.387, -2.71], [0.0, 6.387, -2.71], [0.0, 8.942, -2.71], [-3.832, 3.832, -1.807], [1.278, 1.278, -1.807], [3.832, 6.387, -1.807], [-1.278, 3.832, -1.807], [-1.278, 6.387, -1.807], [3.832, 3.832, -1.807], [1.278, 3.832, -1.807], [1.278, 6.387, -1.807], [-3.832, 5.11, -0.903], [1.278, 2.555, -0.903], [-1.278, 2.555, -0.903], [-1.278, 5.11, -0.903], [-1.278, 7.665, -0.903], [3.832, 5.11, -0.903], [1.278, 5.11, -0.903], [1.278, 7.665, -0.903], [-2.555, 2.555, 0.0], [-2.555, 5.11, 0.0], [5.11, 5.11, 0.0], [0.0, 2.555, 0.0], [0.0, 5.11, 0.0], [0.0, 7.665, 0.0], [2.555, 2.555, 0.0], [2.555, 5.11, 0.0], [-2.555, 3.832, 0.903], [-2.555, 6.387, 0.903], [0.0, 1.278, 0.903], [0.0, 3.832, 0.903], [0.0, 6.387, 0.903], [0.0, 8.942, 0.903], [2.555, 3.832, 0.903], [2.555, 6.387, 0.903], [3.832, 6.387, 1.807], [-1.278, 3.832, 1.807], [-3.832, 3.832, 1.807], [1.278, 1.278, 1.807], [1.278, 3.832, 1.807], [1.278, 6.387, 1.807], [-1.278, 6.387, 1.807], [3.832, 3.832, 1.807], [-1.278, 2.555, 2.71], [-1.278, 5.11, 2.71], [-3.832, 5.11, 2.71], [1.278, 2.555, 2.71], [1.278, 5.11, 2.71], [1.278, 7.665, 2.71], [-1.278, 7.665, 2.71], [3.832, 5.11, 2.71], [5.114, 5.119, 3.594], [-0.002, 2.563, 3.605], [2.554, 7.669, 3.612], [-2.554, 5.094, 3.609], [2.556, 2.558, 3.594], [2.555, 5.121, 3.609], [0.0, 5.104, 3.611], [0.002, 7.654, 3.603], [0.008, 8.945, 4.492], [0.007, 1.287, 4.503], [2.553, 3.831, 4.514], [-2.56, 6.38, 4.508], [2.547, 6.402, 4.527], [-2.558, 3.825, 4.536], [-0.003, 6.362, 4.525], [-0.006, 3.841, 4.534], [-1.249, 8.945, 5.341], [1.287, 1.302, 5.39], [-1.281, 1.343, 5.39], [1.269, 3.839, 5.395], [-1.296, 6.34, 5.398], [1.263, 8.911, 5.419], [1.281, 6.399, 5.441], [-1.294, 3.816, 5.458], [3.842, 5.112, 6.279], [-1.276, 7.638, 6.297], [-1.218, 2.563, 6.295], [-3.861, 5.113, 6.333], [1.19, 7.684, 6.337], [1.312, 2.55, 6.361], [1.282, 5.115, 6.378], [-1.338, 5.113, 6.404], [-0.025, 0.304, 7.044], [2.609, 2.826, 7.051], [2.587, 4.838, 7.075], [-0.01, 7.383, 7.101], [-0.056, 2.608, 7.26], [-2.637, 5.022, 7.256], [-0.041, 5.086, 7.384], [2.763, 3.835, 8.086], [-0.144, 1.223, 8.112], [0.009, 6.483, 8.221], [-0.091, 3.806, 8.218], [2.624, 7.427, 8.481], [-2.81, 4.77, 8.626], [1.435, 2.444, 9.61], [-0.286, 9.483, 9.711], [-0.9, 5.248, 10.118], [2.191, 5.113, 11.391], [-1.002, 1.91, 11.48], [-3.826, 5.677, 12.184], [-1.597, 7.91, 12.081], [1.497, 7.73, 12.954], [0.579, 3.549, 13.663], [3.989, 5.199, 14.134], [-2.064, 6.182, 14.718], [1.113, 6.027, 15.58], [-1.924, 2.991, 15.56], [0.404, 1.691, 16.38], [2.412, 3.722, 16.398], [0.518, 8.707, 17.13], [-0.496, 4.563, 17.844], [3.06, 6.228, 18.305], [2.056, 2.039, 19.009], [0.053, 7.125, 19.775], [-3.008, 3.965, 19.877]]}, "structure_relaxed_in_r2scan": {"lattice_angstrom": [[5.11, 5.11, 0.0], [-5.11, 5.11, 0.0], [1.856, 0.525, 32.405]], "species": ["Ge", "Ge", "La", "La", "La", "La", "N", "N", "N", "N", "N", "B", "B", "B", "B", "B", "B", "B", "B", "N", "N", "N", "N", "N", "N", "N", "N", "B", "B", "B", "B", "B", "B", "B", "B", "N", "N", "N", "N", "N", "N", "N", "N", "B", "B", "B", "B", "B", "B", "B", "B", "N", "N", "N", "N", "N", "N", "N", "N", "B", "B", "B", "B", "B", "B", "B", "B", "N", "N", "N", "N", "N", "N", "N", "N", "B", "B", "B", "B", "B", "B", "B", "B", "N", "N", "N", "N", "N", "N", "N", "N", "B", "B", "B", "B", "B", "B", "B", "B", "N", "N", "N", "N", "N", "N", "N", "N", "B", "B", "B", "B", "B", "B", "B", "B", "N", "N", "N", "N", "N", "N", "N", "N", "B", "B", "B", "B", "B", "B", "B", "B", "N", "N", "N", "N", "N", "N", "N", "N", "B", "B", "B", "B", "B", "B", "B", "N", "N", "N", "N", "La", "N", "La", "La", "La", "Ge", "Ge", "Ge", "Ge", "La", "La", "La", "La", "Ge", "Ge", "Ge", "Ge", "La", "La", "La", "La", "Ge", "Ge"], "cartesian_positions_angstrom": [[-0.584, 4.272, -11.793], [2.794, 7.414, -11.649], [3.057, 4.519, -10.088], [-3.265, 4.683, -9.657], [-0.168, 6.58, -9.584], [0.088, 2.656, -9.296], [-2.547, 7.57, -8.677], [4.689, 5.225, -8.657], [1.233, 4.993, -8.187], [-1.347, 4.988, -8.135], [1.413, 7.797, -8.11], [-2.557, 7.622, -7.286], [-0.072, 5.026, -7.326], [5.346, 5.158, -7.341], [-2.438, 2.57, -7.182], [2.242, 5.08, -7.168], [0.416, 7.736, -7.076], [-2.557, 5.081, -7.171], [-0.485, 2.56, -6.959], [2.567, 3.816, -6.401], [-2.545, 6.405, -6.341], [0.024, 8.978, -6.377], [0.006, 6.423, -6.371], [0.017, 1.287, -6.343], [2.555, 6.334, -6.338], [-0.04, 3.822, -6.273], [-2.547, 3.838, -6.223], [-1.258, 8.95, -5.462], [1.288, 1.309, -5.43], [-1.266, 6.424, -5.445], [1.254, 3.806, -5.423], [1.276, 6.374, -5.417], [-3.808, 3.844, -5.386], [3.818, 6.334, -5.418], [-1.303, 3.861, -5.355], [-1.27, 7.683, -4.536], [1.281, 2.564, -4.513], [1.269, 5.1, -4.527], [1.274, 7.654, -4.508], [-3.832, 5.126, -4.519], [3.834, 5.095, -4.521], [-1.271, 5.141, -4.502], [-1.282, 2.539, -4.497], [5.117, 5.109, -3.614], [-0.003, 2.548, -3.605], [-2.557, 2.547, -3.603], [-2.554, 5.124, -3.608], [2.562, 2.559, -3.617], [2.55, 5.102, -3.614], [-0.003, 5.115, -3.605], [-0.003, 7.666, -3.612], [0.0, 1.278, -2.71], [0.0, 3.832, -2.71], [-2.555, 3.832, -2.71], [-2.555, 6.387, -2.71], [2.555, 3.832, -2.71], [2.555, 6.387, -2.71], [0.0, 6.387, -2.71], [0.0, 8.942, -2.71], [-3.832, 3.832, -1.807], [1.278, 1.278, -1.807], [3.832, 6.387, -1.807], [-1.278, 3.832, -1.807], [-1.278, 6.387, -1.807], [3.832, 3.832, -1.807], [1.278, 3.832, -1.807], [1.278, 6.387, -1.807], [-3.832, 5.11, -0.903], [1.278, 2.555, -0.903], [-1.278, 2.555, -0.903], [-1.278, 5.11, -0.903], [-1.278, 7.665, -0.903], [3.832, 5.11, -0.903], [1.278, 5.11, -0.903], [1.278, 7.665, -0.903], [-2.555, 2.555, 0.0], [-2.555, 5.11, 0.0], [5.11, 5.11, 0.0], [0.0, 2.555, 0.0], [0.0, 5.11, 0.0], [0.0, 7.665, 0.0], [2.555, 2.555, 0.0], [2.555, 5.11, 0.0], [-2.555, 3.832, 0.903], [-2.555, 6.387, 0.903], [0.0, 1.278, 0.903], [0.0, 3.832, 0.903], [0.0, 6.387, 0.903], [0.0, 8.942, 0.903], [2.555, 3.832, 0.903], [2.555, 6.387, 0.903], [3.832, 6.387, 1.807], [-1.278, 3.832, 1.807], [-3.832, 3.832, 1.807], [1.278, 1.278, 1.807], [1.278, 3.832, 1.807], [1.278, 6.387, 1.807], [-1.278, 6.387, 1.807], [3.832, 3.832, 1.807], [-1.278, 2.555, 2.71], [-1.278, 5.11, 2.71], [-3.832, 5.11, 2.71], [1.278, 2.555, 2.71], [1.278, 5.11, 2.71], [1.278, 7.665, 2.71], [-1.278, 7.665, 2.71], [3.832, 5.11, 2.71], [5.116, 5.111, 3.608], [-0.001, 2.572, 3.613], [2.55, 7.668, 3.623], [-2.558, 5.099, 3.621], [2.556, 2.554, 3.607], [2.554, 5.116, 3.613], [-0.002, 5.105, 3.617], [0.003, 7.652, 3.615], [-0.002, 8.938, 4.498], [0.008, 1.29, 4.494], [2.552, 3.832, 4.504], [-2.556, 6.382, 4.515], [2.547, 6.395, 4.522], [-2.567, 3.828, 4.534], [-0.009, 6.362, 4.527], [-0.009, 3.849, 4.52], [-1.256, 8.929, 5.368], [1.288, 1.313, 5.404], [-1.282, 1.34, 5.403], [1.257, 3.832, 5.409], [-1.298, 6.343, 5.429], [1.258, 8.911, 5.437], [1.288, 6.387, 5.457], [-1.303, 3.81, 5.477], [3.846, 5.105, 6.273], [-1.273, 7.652, 6.302], [-1.22, 2.554, 6.294], [-3.857, 5.13, 6.329], [1.195, 7.673, 6.332], [1.306, 2.579, 6.328], [1.291, 5.087, 6.363], [-1.331, 5.106, 6.407], [-0.027, 0.307, 7.042], [2.607, 2.776, 7.137], [2.605, 4.776, 7.083], [-0.015, 7.359, 7.079], [-0.03, 2.599, 7.246], [-2.646, 5.061, 7.278], [-0.008, 5.064, 7.369], [2.812, 3.873, 8.169], [-0.119, 1.228, 8.108], [0.042, 6.454, 8.186], [-0.069, 3.794, 8.205], [2.621, 7.342, 8.457], [-2.862, 4.657, 8.625], [1.51, 2.489, 9.606], [-0.184, 9.585, 9.81], [-0.919, 5.195, 10.064], [2.196, 5.177, 11.505], [-1.13, 1.938, 11.452], [-3.367, 5.76, 12.345], [-1.597, 7.776, 12.219], [1.535, 7.818, 13.123], [0.577, 3.584, 13.709], [4.061, 5.276, 14.16], [-1.975, 6.232, 15.019], [1.188, 6.013, 15.726], [-1.817, 2.999, 15.728], [0.367, 1.732, 16.508], [2.489, 3.873, 16.495], [0.555, 8.77, 17.24], [-0.429, 4.599, 17.997], [3.062, 6.274, 18.491], [2.115, 2.115, 19.124], [0.14, 7.242, 19.935], [-3.073, 3.989, 20.08]]}}], "notes_on_the_results": {"notes": ["in cell 1 one or more of the contact's atoms have at least four N neighbours, as in their nitride, which the mixed layer's thickness can miss; the barrier is that of this reacted interface", "the search could add or remove atoms at the chemical potentials given, as if from a reservoir, and the interface energy includes what that gained; had the two crystals been their only source, with pure elements left over, the same cells would give 3.87 J/m², or less if those elements reacted in turn"]}, "run_times": ["structure search with the learned potential PET-MAD (173 atoms): 1,360 s on 16 vCPUs (AMD EPYC).", "r²SCAN relaxation in our DFT code (173 atoms): 656 s on 16 vCPUs (Intel Xeon).", "r²SCAN single point in our DFT code (173 atoms): 544 s on 16 vCPUs (Intel Xeon)."]}